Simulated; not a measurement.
{"material": "amorphous Si₆₆Ca₃₄ oxynitride with 7% N", "nominal_atomic_percent": {"Ca": 13.06, "N": 4.31, "O": 57.28, "Si": 25.35}, "how_its_cells_were_made": "The learned potential PET-MAD-S 1.6 cooled 6 melts of about 100 atoms (starting temperature 3600 to 4100 K) at 79 to 91 K/ps, with its pressure corrected to DFT's, to 45% of their starting temperature, and then to 300 K in a few ps. VASP, in r²SCAN+rVV10 without spin, then relaxed each glass's atoms and volume at 0 K. Springs kept the hot anions from pairing. So fast a quench leaves more disorder than a real glass has, and the composition may really crystallise or unmix.", "cell": "Number 3 of 6. One cell's values scatter about the glass's.", "atoms_in_the_cell": {"Ca": 13, "N": 4, "O": 57, "Si": 25}, "structure": {"method": "A learned potential's quench, last relaxed in r²SCAN+rVV10 by our DFT code.", "cubic_cell_side_angstrom": 11.058, "positions_angstrom": {"Ca": [[0.38, 1.02, 6.59], [6.56, 7.74, 3.72], [6.63, 3.78, 5.77], [2.92, 10.15, 9.9], [10.33, 8.14, 5.63], [7.41, 0.89, 3.2], [7.89, 0.12, 7.44], [1.83, 1.53, 1.65], [1.14, 3.91, 3.81], [4.36, 5.21, 0.29], [9.44, 8.6, 9.49], [8.57, 4.75, 2.72], [3.76, 1.73, 7.56]], "N": [[0.38, 7.34, 9.49], [5.39, 10.73, 7.39], [7.62, 8.98, 0.28], [4.76, 10.04, 0.47]], "O": [[3.29, 2.93, 0.78], [10.6, 5.61, 3.44], [3.52, 1.15, 9.67], [4.09, 7.47, 4.13], [9.5, 4.75, 8.81], [3.56, 9.79, 2.89], [9.22, 1.64, 6.61], [6.41, 4.29, 1.74], [8.98, 4.21, 6.2], [9.21, 10.86, 9.29], [10.79, 8.22, 3.31], [10.48, 6.3, 7.05], [10.93, 2.65, 5.02], [5.17, 3.16, 3.92], [5.41, 2.79, 10.43], [8.61, 8.81, 7.43], [2.64, 2.14, 3.63], [5.71, 8.86, 9.33], [10.15, 9.56, 0.47], [10.6, 10.29, 4.89], [0.24, 3.11, 1.61], [3.3, 3.72, 9.34], [10.06, 2.03, 10.51], [5.07, 9.6, 4.98], [8.32, 0.52, 0.67], [4.89, 0.93, 2.64], [9.04, 10.15, 2.69], [1.81, 10.47, 7.58], [6.93, 0.42, 5.29], [7.96, 6.87, 2.1], [6.33, 9.86, 2.67], [7.86, 6.2, 7.38], [3.65, 8.63, 7.76], [6.07, 8.03, 6.92], [2.59, 6.36, 10.94], [9.4, 4.35, 0.3], [2.75, 5.14, 4.84], [8.32, 6.56, 10.47], [4.38, 1.11, 5.29], [1.59, 8.73, 0.41], [7.15, 4.39, 9.73], [1.25, 0.15, 11.02], [2.49, 9.28, 5.31], [6.44, 5.36, 4.17], [1.63, 5.29, 8.04], [1.91, 6.77, 2.94], [1.29, 7.82, 6.98], [0.12, 6.73, 1.06], [0.59, 10.5, 2.34], [8.31, 2.8, 4.24], [0.76, 3.85, 10.1], [5.92, 2.92, 7.77], [1.58, 2.62, 7.75], [8.15, 7.65, 5.21], [4.2, 5.39, 2.64], [7.63, 1.79, 9.43], [5.86, 7.31, 0.38]], "Si": [[5.58, 4.55, 3.06], [7.5, 7.29, 0.66], [9.22, 5.32, 7.33], [0.77, 6.65, 8.05], [5.49, 10.99, 5.73], [3.71, 9.04, 4.31], [1.23, 7.16, 10.94], [2.31, 9.11, 6.94], [0.65, 10.0, 0.76], [7.65, 7.71, 6.73], [3.81, 2.52, 10.41], [4.92, 10.38, 2.1], [4.17, 1.85, 3.81], [8.85, 1.04, 10.21], [0.29, 6.79, 2.67], [8.68, 10.03, 1.07], [5.23, 9.11, 7.81], [3.19, 6.14, 3.73], [6.5, 2.96, 9.26], [5.86, 8.97, 10.94], [1.74, 3.84, 8.78], [10.74, 3.34, 0.14], [9.41, 2.73, 5.45], [10.55, 9.86, 3.37], [8.58, 4.99, 10.11]]}}, "density": {"method": "The volume that VASP's r²SCAN+rVV10 gave after the learned potential's quench.", "known_error": "It was 4% from the measured density (root mean square) in 45 oxide glasses and dense films.", "g_per_cm3": 2.69}, "thermal_conductivity": {"method": "Calculated by the harmonic theory of Allen and Feldman, in r²SCAN+rVV10 without spin, by our plane-wave PAW DFT code. That relaxed the cell's atoms again at its volume, to 0.003 eV/Å, and found its force constants by perturbation theory, at 500 eV and Γ. They were interpolated to 4×4×4 wavevectors, with the long-ranged forces of the Born charges. A mode's diffusivity sums its couplings to the others by the heat flux, and we gave that sum's delta function a Gaussian's standard deviation of 1.4 meV, which is four spacings of the lower half of the modes. The modes have Bose–Einstein statistics, and the structure is frozen at every temperature. Anharmonicity, the long free paths of sound waves, any electrons' heat and a film's interfaces are left out.", "known_error": "It usually reads low, and it failed its check on films. For about 55 bulk oxide glasses at room temperature, it gave a median 0.8 of the measured value, and 0.65 to 1.1 for eight in ten. About a quarter of those were measured as diffusivities, which we multiplied by our own heat capacities. For 19 oxide and nitride films the median was 0.8 too, but that range was 0.5 to 1.6, and it predicted the changes between one laboratory's films no better than assuming none. In–Zn and In–Ga–Zn oxides read 0.45 to 0.75, and no oxide of Hf or Zr could be checked. Other temperatures are nearly unchecked, and the cold values can be much lower still, as Si₃N₄'s was at 100 K.", "at_300_k_w_per_m_k": 0.861, "along_x_y_and_z_at_300_k_w_per_m_k": [0.91, 0.921, 0.752], "by_temperature_w_per_m_k": {"100 K": 0.454, "150 K": 0.618, "200 K": 0.727, "250 K": 0.804, "300 K": 0.861, "400 K": 0.937, "500 K": 0.985, "600 K": 1.02}}, "dielectric_response": {"method": "Perturbation theory in r²SCAN+rVV10 by our DFT code, on a shifted 2×2×2 mesh, with the ions' part from the harmonic modes at Γ. One soft mode can dominate that part in a cell.", "known_error": "These weren't themselves checked against measurements. In 356 oxide cells both constants were a median 2% above those of a method in VASP, whose static constant erred by about 25% against measured oxides. That one was 1.6 to 1.8 times too high for five of nine films with much La or Zr, and only 0.4 to 0.6 of the four highest measured constants, those of Nb₂O₅, SrTa₂O₆, LaLuO₃ and a bismuth borate.", "electronic_dielectric_constant": 2.62, "static_dielectric_constant": 7.52, "mean_born_charges_e": {"Ca": 2.36, "N": -2.02, "O": -1.76, "Si": 3.1}}, "run_times": ["r²SCAN+rVV10 relaxation, perturbation theory with a field and Allen–Feldman sums in our DFT code (99 atoms): 475 s on 16 vCPUs (AMD EPYC)."]}